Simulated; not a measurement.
{"formula": "YI2Cl", "space_group": "C2/m", "property": "one free layer's structure and bands, and the energy to peel it off the crystal", "method": {"name": "r²SCAN+rVV10, with HSE06 for the gap that is marked so", "program": "dft", "known_error": "In our tests its exfoliation energies lay within the wide scatter of measurements for three crystals and 35% under the one measurement for a fourth, the gaps of 11 monolayers were on average a fifth narrower than tunnelling spectra give on a substrate (which itself narrows them), and the ionisation energies of three dichalcogenides were within 0.15 eV of the usual values on a substrate, so that with the narrow gaps their affinities came out 0.4 to 0.6 eV too large, while wide-gap BN's ionisation energy was 1.5 eV too small. Those tests were all without HSE06."}, "notes": ["Here k is in the reciprocal vectors of the layer's cell.", "The layer's other figures leave out spin–orbit coupling.", "The shortest contact between the crystal's layers is I–I.", "The layer was relaxed with about 14 Å of vacuum between its images, keeping its symmetry, and wasn't tested for distortions or unstable vibrations. Its cell is converged to about 0.3% by its stress, with any steps made between relaxations in fixed cells.", "The space group and the ground state are the bulk crystal's, as are the sizes of the errors in the later notes, though their warnings about the method hold for the layer too.", "The remaining notes are on the crystal's structure and ground state.", "The gap of a halide in r²SCAN+rVV10 is typically 25 to 35% too narrow, by our tests.", "With spin–orbit coupling a gap in r²SCAN+rVV10 is usually too narrow, so it needn't be nearer the real one than the gap without."], "caution": "Some of these results are doubtful; see the notes after them.", "structure": {"free_layer": {"layer_group_in_its_standard_setting": "c2/m11", "cell": {"a": 7.234, "b": 7.234, "gamma": 117.49}, "columns": ["element", "x", "y", "height_Å"], "atoms": [["Y", 0.1611, 0.8389, 0.0], ["Y", 0.8389, 0.1611, 0.0], ["I", 0.152, 0.4969, -1.789], ["I", 0.4969, 0.152, -1.789], ["I", 0.5031, 0.848, 1.789], ["I", 0.848, 0.5031, 1.789], ["Cl", 0.8691, 0.8691, -1.433], ["Cl", 0.1309, 0.1309, 1.433]], "relaxed_in": "r²SCAN+rVV10"}, "bulk_crystal": {"cell": {"a": 7.493, "b": 12.345, "c": 7.291, "beta": 108.68}, "sites": [["Y", "4g", 0, 0.1608, 0], ["I", "8j", 0.2491, 0.1687, 0.7462], ["Cl", "4i", 0.1931, 0, 0.2131]], "relaxed_in": "r²SCAN+rVV10", "starting_structure": "a calculated one from the Open Quantum Materials Database"}}, "values": {"exfoliation_energy_meV_per_Å2": 8.7, "exfoliation_energy_meV_per_atom": 51, "exfoliation_energy_from_a_better_stacking_meV_per_Å2": 9.3, "layer_band_gap_eV": 3.54, "layer_gap_is_direct": null, "layer_least_direct_gap_eV": 3.64, "layer_least_direct_gap_at": "k = (0.5, 0)", "layer_band_gap_hse06_eV": 4.17, "layer_band_gap_with_spin_orbit_eV": 3.41, "layer_ionisation_energy_eV": 6.96, "layer_electron_affinity_eV": 3.42, "layer_magnetic_order": "none", "layer_thickness_between_outermost_nuclei_Å": 3.58, "layer_strain_when_freed_percent": 0.2, "layer_spacing_in_the_crystal_Å": 6.91, "shortest_contact_between_layers_Å": 4.12}, "ground_state": {"method": "r²SCAN+rVV10", "program": "dft", "energy_above_hull_meV_per_atom": 26, "magnetic_order": "none"}, "notes_on_the_results": {"notes": ["By an estimate from runs of rigid layers, the crystal would gain 0.5 meV/Å² by sliding its layers to another stacking.", "The layer's gap comes out indirect, with its valence top at k = (0.5, −0.5) and its conduction bottom at k = (0.5, 0), but by under 0.1 eV, too little for the method to settle.", "In HSE06, by the DFT code, at the same positions and without spin–orbit coupling, the layer's gap is 4.17 eV, indirect by 0.11 eV. The crystal's gap in HSE06 is 3.76 eV.", "In the DFT code's r²SCAN+rVV10, the layer's gap is 3.41 eV with spin–orbit coupling and 3.54 eV without."]}, "run_times": {"this_property": ["r²SCAN+rVV10 single point, 10 runs (8 atoms): from 11 s (16 k-points, cell with vacuum) to 22 s (4×4×4 k-mesh) on 4 vCPUs (Intel Xeon), summing to 3.0 min.", "r²SCAN+rVV10 relaxation in a fixed cell, 4 runs (8 atoms, 16 k-points, cell with vacuum): from 5 s to 10 s (both of those: 4 steps) on 16 vCPUs, summing to 31 s.", "r²SCAN+rVV10 single point with band energies, 4 runs (8 atoms, cell with vacuum): from 11 s (12 k-points, bands at 49 k-points) to 15 s (16 k-points, bands at 49 k-points) on 16 vCPUs, summing to 55 s.", "HSE06 single point with band energies (8 atoms, 9 k-points, bands at 5 k-points, cell with vacuum): 28 s on 32 vCPUs (Intel Xeon).", "HSE06 single point with band energies (8 atoms, 3×3×3 k-mesh, bands at 3 k-points): 16 s on 16 vCPUs (Intel Xeon).", "r²SCAN+rVV10+SOC single point with band energies, 2 runs (8 atoms, 9 k-points, cell with vacuum): 13 s (with a search for the band edges over many further k-points) and 18 s (bands at 12 k-points) on 16 vCPUs (Intel Xeon).", "Together these used 62 vCPU-minutes."]}}